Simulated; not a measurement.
{"formula": "Ca3(PO4)2", "space_group": "R-3m", "property": "surface energy and band edges", "of": {"face": "(0 1 -1 2)", "termination": "O, with Ca at 0.20 Å, O at 0.41 Å and P at 1.08 Å beneath it as cut"}, "method": {"name": "r²SCAN on a slab, with HSE06 for the band edges that are marked so", "program": "dft", "known_error": "In our tests on ten faces, ionisation energies were on average 0.4 eV off in HSE06 and 0.8 in r²SCAN, and up to 1.1 and 1.7 too low (MgO), and seven faces' affinities 0.3 and 0.4 eV off on average, and up to 0.9 and 1.2; the surface energy is untested."}, "notes": ["The band edges are the crystal's own, and leave out the face's states in the gap.", "The slab is bare and stoichiometric. A learned potential (PET-OMat) chose its cut and starting positions, from which r²SCAN relaxed it, with its middle held. A reconstruction may have been missed.", "The remaining notes are on the crystal's structure and ground state.", "The measured crystal that matches it was made under high pressure, and may be only metastable at normal pressure.", "A real form can lie above another if it is made at high pressure or temperature. DFT can also misrank two forms, as r²SCAN puts rutile above anatase, and hcp Co above bcc.", "The gap in r²SCAN is typically 20 to 30% too narrow, by our tests."], "caution": "Some of these results are doubtful; see the notes after them.", "structure": {"cell": {"a": 5.245, "c": 18.638}, "sites": [["Ca", "3a", 0, 0, 0], ["Ca", "6c", 0, 0, 0.2032], ["P", "6c", 0, 0, 0.4051], ["O", "6c", 0, 0, 0.3233], ["O", "18h", 0.1602, 0.8398, 0.567]], "relaxed_in": "r²SCAN", "starting_structure": "a measured one from the Crystallography Open Database", "slab": {"atoms": 65, "thickness_A": 20.4, "surface_cell": {"a": 5.24, "b": 6.91, "gamma": 90.0}}}, "values": {"surface_energy_J_per_m2": 0.96, "ionisation_energy_eV": 7.04, "electron_affinity_eV": 0.74, "ionisation_energy_hse06_eV": 7.87, "electron_affinity_hse06_eV": 0.39, "gap_at_face_eV": 5.04, "filled_surface_states_above_valence_top_eV": 0.84, "empty_surface_states_below_conduction_bottom_eV": 0.42, "tensile_surface_stress_averaged_over_directions_N_per_m": 1.4, "outer_atoms_move_out_from_slab_middle_A": {"O": 0.21}}, "ground_state": {"method": "r²SCAN", "program": "dft", "energy_above_hull_meV_per_atom": 15, "magnetic_order": "none"}, "notes_on_the_results": {"notes": ["The lowest of the face's empty states lies only 1.16 eV under the vacuum level, and so may reach well outside the face.", "The gap is wider than any in our tests, so the band edges may be off by more than in those.", "The cut breaks 27.6 Ca–O (2.24 to 2.68 Å) bonds per nm², besides 5.5 Ca–O (3.03 Å) contacts, for the two new faces together.", "The remaining notes are on the crystal's structure and ground state.", "The crystal lies 15 meV per atom above another structure of this formula, one from the Materials Project in space group R3."]}, "run_times": {"this_property": ["The learned potential PET-OMat, first guess at the structure, which DFT may not use (13 atoms): 14 s on 4 vCPUs (AMD EPYC).", "The learned potential PET-OMat, screening and relaxations of candidate slabs, 3 runs (at most 128 atoms): from 2.9 min (1 face) to 15 min (14 faces) on 16 vCPUs, summing to 21 min.", "r²SCAN relaxation in a fixed cell, 2 runs (16 k-points, cell with vacuum): 38 s (26 atoms, 5 steps) and 2.0 min (39 atoms, 6 steps) on 4 vCPUs (Intel Xeon).", "r²SCAN single point, 3 runs: from 4 s (13 atoms, 4×4×4 k-mesh) to 29 s (39 atoms, 16 k-points, cell with vacuum) on 4 vCPUs, summing to 48 s.", "r²SCAN single point with band energies, 3 runs (cell with vacuum): from 35 s (39 atoms, 16 k-points, bands at 38 k-points) to 98 s (130 atoms, 6 k-points, bands at 17 k-points) on 16 vCPUs (AMD EPYC), summing to 3.0 min.", "r²SCAN single point with band energies (13 atoms, 36 k-points, bands at 1 k-point): 8 s on 4 vCPUs (AMD EPYC).", "HSE06 single point with band energies (13 atoms, 36 k-points, bands at 1 k-point): 9 s on 16 vCPUs (AMD EPYC).", "r²SCAN single point, 5 runs: from 9 s (13 atoms, 72 k-points) to 41 s (39 atoms, 12 k-points, cell with vacuum) on 4 vCPUs (AMD EPYC), summing to 99 s.", "r²SCAN single point, 4 runs (cell with vacuum): from 14 s (78 atoms, 4 k-points) to 46 s (130 atoms, 6 k-points) on 16 vCPUs (AMD EPYC), summing to 1.9 min.", "HSE06 single point, 3 runs (cell with vacuum): from 21 s (26 atoms, 9 k-points) to 79 s (78 atoms, 4 k-points) on 16 vCPUs (AMD EPYC), summing to 2.5 min.", "r²SCAN relaxation in a fixed cell, 4 runs (cell with vacuum): from 25 s (39 atoms, 12 k-points, 8 steps) to 75 s (130 atoms, 6 k-points, 7 steps) on 16 vCPUs (AMD EPYC), summing to 2.9 min.", "r²SCAN single point with band energies (13 atoms, 4×4×4 k-mesh, bands at 1 k-point): 4 s on 4 vCPUs (AMD EPYC).", "Together these used 8.6 vCPU-hours.", "These runs were for 3 cuts of its faces together."]}}